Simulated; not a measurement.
{"formula": "LiTlNd2Mo4O16", "space_group": "C2/c", "property": "point defect", "of": {"defect": "Li on Tl's site"}, "method": {"name": "HSE06 supercell at one k-point, with the atoms held where r²SCAN left them after a search in PBEsol, and corrected for its size", "program": "VASP 6.6.1, with our DFT code for the band gap and the permittivities, and pydefect 0.10.1 for the correction"}, "notes": ["Charges from +2 to −2 were calculated, in a supercell of 144 atoms whose images lie 10.3 Å apart. There, at one mean-value k-point, away from Γ, VASP relaxed 16 defect structures with PBEsol, and then, with r²SCAN, the best at each charge that the defect held. A relaxation stops, often at its first step in the second functional, once it is predicted to gain under 4 meV more in the first or 8 meV in the second, and that gain is counted. One that runs out of steps may have up to 50 meV left. The size correction (after Kumagai and Oba) uses a static permittivity of 11.8 to 16.1 by axis.", "An electron that might trap itself beside it wasn't sought.", "The remaining notes are on the crystal's structure and ground state.", "Nd is calculated as trivalent, with its 4f electrons held in the core, so their moment and levels are left out. Its PAW file is pslibrary's, regenerated with an added f projector that was set by agreement with VASP.", "The gap in r²SCAN is usually too narrow, but the 4f levels that are left out, above all Pr's and Tb's, can really lie inside a wide gap, and make the real one narrower still.", "The ground state's values with spin–orbit coupling are our DFT code's without it, plus the changes that VASP finds in r²SCAN, since our DFT code can't add it with our PAW files that hold 4f electrons in the core."], "caution": "Some of these results are doubtful; see the notes after them.", "values": {"stable_charges": null, "transition_levels": null}, "structure": {"cell": {"a": 5.331, "b": 12.956, "c": 19.656, "beta": 93.43}, "sites": [["Li", "4e", 0, 0.1848, 0.25], ["Tl", "4e", 0, 0.4649, 0.25], ["Nd", "8f", -0.0001, 0.3536, 0.0337], ["Mo", "8f", 0.0127, 0.2474, 0.6495], ["Mo", "8f", 0.0168, 0.0621, 0.0929], ["O", "8f", 0.1024, 0.0936, 0.3298], ["O", "8f", 0.1263, 0.3635, 0.8296], ["O", "8f", 0.1509, 0.1658, 0.0431], ["O", "8f", 0.1704, 0.2611, 0.5694], ["O", "8f", 0.2222, 0.044, 0.6022], ["O", "8f", 0.231, 0.2119, 0.715], ["O", "8f", 0.235, 0.1561, 0.8651], ["O", "8f", 0.2452, 0.4802, 0.5401]], "relaxed_in": "r²SCAN", "starting_structure": "a calculated one from the Materials Project"}, "ground_state": {"method": "r²SCAN", "program": "our DFT code", "energy_above_hull_meV_per_atom": 0, "magnetic_order_without_4f_moments": "none"}, "notes_on_the_results": {"notes": ["VASP then ran HSE06 on three of the defect's structures and on the perfect cell, with the atoms held. Those are the states that were stable in r²SCAN or might become so, and the hybrid hasn't tested any other charge. The valence-band top is the perfect cell's highest level, moved by r²SCAN's step from its k-point to the true top, and the gap of 3.8 eV is HSE06's by our DFT code. These values leave out spin–orbit coupling, which hardly changes the ground state's gap. The 4f electrons of Nd are held in the core, so any band edge, level or trapping that they would bring is left out.", "Its levels in HSE06 aren't settled, since the study in r²SCAN, with self-interaction taken out, traps a hole on it, and the hybrid binds it less than that study does, and by under 0.6 eV if at all, on a structure from that study.", "Counting from the valence-band top, the study from r²SCAN's energies, in the same gap, has (+1/0) at 0.62 eV; (0/−1) at 3.32 eV. That study's energy at a charge of +1 isn't plain r²SCAN's, whose self-interaction tends to spread a carrier. The trapped hole's energy is taken from its orbital, as calculated in the same structure without that carrier. Not all of that study's levels are settled.", "These further numbers aren't settled. By HSE06's own states, at +1, 0 and −1, (+1/0) lies 0.22 eV above the valence-band top, and (0/−1) lies 0.58 eV below the conduction-band bottom."], "on_the_method": {"known_error": "This sort of defect wasn't checked systematically, but donors' levels deeper than 0.1 eV were 0.3 eV from measured ones on average, and anion vacancies' 0.5 eV."}}, "run_times": {"this_property": ["Our DFT code, r²SCAN single point, 2 runs (48 atoms): 14 s (20 k-points) and 26 s (75 k-points) on 16 vCPUs (Intel Xeon).", "Our DFT code, HSE06 single point with band energies (48 atoms, 12 k-points, bands at 2 k-points): 4.5 min on 32 vCPUs (Intel Xeon).", "Our DFT code, r²SCAN single point with band energies (48 atoms, 45 k-points, bands at 4 k-points): 31 s on 16 vCPUs (Intel Xeon).", "Our DFT code, r²SCAN DFPT Γ-point phonons, permittivity and Born charges with their ground state (48 atoms, 20 k-points, 72-point k-mesh for the field's response in a reduced basis): 1.8 h on 16 vCPUs (Intel Xeon).", "pydefect, finite-size charge corrections, 23 runs: 2 to 9 s each on 4 vCPUs, summing to 80 s.", "Its runs, timed or not, include those on the perfect crystal, and the semilocal search for the defect's structures."]}}